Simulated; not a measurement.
{"formula": "Mg3ZrAg4", "space_group": "P4/mmm", "property": "orbital make-up of the electronic states", "method": {"name": "r²SCAN, with Löwdin's projections of the states", "program": "our DFT code", "known_error": "In our tests on 61 crystals, our DFT code and VASP agreed within 0.05 eV on a centre and 1 point on a share nine times in ten, but another choice of orbitals often changes a share by 10 to 60% of itself, and typically moves a centre by 0.1 eV, or by 0.3 for an early metal's d and 0.7 for a metal's p."}, "notes": ["Our DFT code projects the states on free atoms' orbitals, made orthogonal by Löwdin's method, and our own script averages over energy, so counts and shares are approximate.", "A shell's centre is the mean energy of the middle 80% of its filled states, over all its element's atoms, and its marks are the means around their 10% and 90% points. Its count includes its share of the bonds, so a formally empty shell has one too.", "Energies are from the Fermi level, and states are counted down to −12 eV, or −17 for Zr 4d. A shell may have gaps between its marks, so its centre is a mean and needn't be a level. Weight in a distant band can pull a mark far out, and the centre too.", "Densities of states are of both spins, and are converged to about 5%, except beside narrow peaks and in dips. Those at the Fermi level are averaged over about 0.1 eV, so beside a steep edge they take in its tail.", "The remaining notes are on the crystal's structure and ground state.", "r²SCAN can give a metal moments that are too large, or that the real one lacks, and can choose the wrong order."], "caution": "Some of these results are doubtful; see the notes after them.", "structure": {"cell": {"a": 3.241, "c": 14.111}, "sites": [["Mg", "1a", 0, 0, 0], ["Mg", "2g", 0, 0, 0.2425], ["Zr", "1b", 0, 0, 0.5], ["Ag", "2h", 0.5, 0.5, 0.1199], ["Ag", "2h", 0.5, 0.5, 0.3619]], "relaxed_in": "r²SCAN", "starting_structure": "a calculated one from the Alexandria database"}, "values": {"filled_shells": {"Zr 4d": {"electrons_per_atom": 3.2, "centre_eV": -1.63, "lower_mark_eV": -5.2, "upper_mark_eV": -0.2}, "Ag 4d": {"electrons_per_atom": 9.8, "centre_eV": -5.29, "lower_mark_eV": -6.0, "upper_mark_eV": -4.6}}, "states_at_the_fermi_level_per_eV_per_atom": 0.39, "mean_states_per_eV_per_atom_in_ranges_from_the_fermi_level": {"−1.5 to 0 eV": 0.44, "−0.3 to 0 eV": 0.44, "0 to 0.3 eV": 0.37, "0 to 1.5 eV": 0.36}, "shares_at_the_fermi_level_percent": {"Zr 4d": 36, "Ag 4d": 5, "the rest": 58}, "states_at_the_fermi_level_per_eV_per_atom_of_its_element": {"Zr 4d": 1.15, "Ag 4d": 0.042}}, "ground_state": {"method": "r²SCAN", "program": "our DFT code", "energy_above_hull_meV_per_atom": 29, "magnetic_order": "ferromagnetic", "kind_of_order_is_decided_in_this_method": false}, "notes_on_the_results": {"notes": ["Within 1.5 eV of the Fermi level the density of states, per eV and atom and averaged over about 0.1 eV, is highest (0.53) at −0.50 eV. Within 1.5 eV of the Fermi level it is lowest (0.27) at the upper end of that range.", "The rest of the states lies in shells that aren't named, such as most elements' outer s, or in no orbital, as between the atoms. At the Fermi level it is so large that the named shells are a poor description. Most metals' empty p shells aren't projected on, so their neighbours' counts and shares take in part of that weight.", "The remaining notes are on the crystal's structure and ground state.", "The magnetic order is undecided, since the lowest states are too close to rank with confidence."]}, "run_times": {"this_property": ["Our DFT code, r²SCAN single point with density of states, 2 runs (8 atoms, 2,000-point k-mesh for the density of states, spin-polarised): 31 s (363 k-points) and 52 s (1,156 k-points) on 16 vCPUs (AMD EPYC)."]}}